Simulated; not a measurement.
{"formula": "PtCu9Au2", "space_group": "P4/mmm", "property": "plasma frequency and Fermi velocity", "method": {"name": "r²SCAN", "program": "The DFT code and BoltzTraP2 26.3.1", "known_error": "In our tests on 28 metals, its plasma frequencies missed the measured ones by 13% in the median and were mostly too high, most of all in the magnets Fe and FeSn, at 1.7 and 2.6 times the measured."}, "notes": ["BoltzTraP2 interpolated the bands from 819 irreducible k-points. The sums over the Fermi surface are at 300 K, without spin–orbit coupling. The plasma frequency is Drude's, unscreened. All electrons are taken to have one mean free path λ, which isn't calculated. Correlations that make electrons heavier are left out."], "structure": {"cell": {"a": 3.718, "c": 11.139}, "sites": [["Pt", "1a", 0, 0, 0], ["Cu", "1c", 0.5, 0.5, 0], ["Cu", "2e", 0, 0.5, 0.5], ["Cu", "2h", 0.5, 0.5, 0.3311], ["Cu", "4i", 0, 0.5, 0.1626], ["Au", "2g", 0, 0, 0.3314]], "relaxed_in": "r²SCAN", "starting_structure": "a calculated one from the Alexandria database"}, "values": {"plasma_frequency_eV": 6.18, "rms_fermi_velocity_1e5_m_per_s": 9.4, "resistivity_times_mean_free_path_1e-16_ohm_m2": 12.8, "lowest_plasma_frequency_eV": 6.01, "highest_plasma_frequency_eV": 6.26, "resistivity_times_mean_free_path_along_best_axis_1e-16_ohm_m2": 12.4, "resistivity_times_mean_free_path_along_worst_axis_1e-16_ohm_m2": 13.8}, "ground_state": {"method": "r²SCAN", "program": "dft", "energy_above_hull_meV_per_atom": 0, "magnetic_order": "none"}, "notes_on_the_results": {"notes": ["The plasma frequency is 6.26 eV in the ab plane and 6.01 along c, with a root mean square of 6.18. On their own k-mesh, these sums have 0.21 states per eV and atom at the Fermi level.", "The resistivity times λ is 12.4 × 10⁻¹⁶ Ω m² in the ab plane and 13.8 along c, with a harmonic mean of 12.8."]}, "run_times": {"this_property": ["r²SCAN single point with band energies (12 atoms, 288 k-points, bands at 60 k-points): 39 s on 4 vCPUs (AMD EPYC).", "r²SCAN single point with band energies, 7 runs (12 atoms, 288 k-points): from 13 s (bands at 140 k-points) to 27 s (bands at 410 k-points) on 16 vCPUs (AMD EPYC), summing to 2.6 min.", "BoltzTraP2, band interpolation and Boltzmann transport, 4 runs (12 atoms, 8 bands): from 16 s (60 irreducible k-points) to 24 s (140 irreducible k-points) on 4 vCPUs (AMD EPYC), summing to 84 s.", "Together these used 50 vCPU-minutes."]}}